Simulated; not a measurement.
{"formula": "ScCo3B2", "space_group": "P6/mmm", "property": "surface energy and work function", "of": {"face": "(1 0 -1 0)", "terminations": ["B, with 2 Co at 0.71 Å beneath it as cut", "ScCo, with B at 1.42 Å beneath it as cut"]}, "method": {"name": "r²SCAN on a slab", "program": "dft", "known_error": "In our r²SCAN tests on four faces of Fe and Ni, work functions were 0.25 to 1.0 eV too low, and Fe's mean surface energy matched measurement; other magnets' are untested."}, "notes": ["Those differ slightly, which adds to the error of any difference between the runs, and can by itself fail a check.", "The slab was started in the crystal's magnetic order, and no other was tried at the face.", "The surface stress is rough: in our test on one face of a metal, it went from 0.8 to 1.9 N/m with the mesh and the thickness.", "The moments are sizes, for each element's outermost atoms, however deep those lie. Each is within a sphere whose radius is about 0.4 of its atom's shortest bond, so a change in that bond at the face changes the value by that alone.", "The slab's two sides differ, so its energy and stress are their means, and any pair of numbers is in the order of the terminations.", "The slab is bare and stoichiometric. A learned potential (PET-OMat) chose its cut and starting positions, from which r²SCAN relaxed it, with its middle held. A reconstruction may have been missed, and no other thickness was tried.", "The remaining notes are on the crystal's structure and ground state.", "r²SCAN puts the magnetic metals Cr, Fe and Co too low in energy beside many of their compounds, so one that has been made can seem unstable, most of all where that element is among its competing phases.", "r²SCAN can give a metal moments that are too large, or that the real one lacks, and can choose the wrong order."], "values": {"mean_surface_energy_J_per_m2": 2.54, "work_function_eV": [5.37, 4.4], "mean_tensile_surface_stress_averaged_over_directions_N_per_m": 0.2, "outer_atoms_move_out_from_slab_middle_A": [{"B": -0.5}, {"Sc": -0.24, "Co": 0.11}], "moment_within_spheres_of_topmost_atoms_μB": [{"Co": 0.15}, {"Co": 1.19}], "their_moment_within_spheres_in_the_crystal_μB": [{"Co": 0.55}, {"Co": 0.53}]}, "structure": {"cell": {"a": 4.917, "c": 2.892}, "sites": [["Sc", "1a", 0, 0, 0], ["Co", "3g", 0.5, 0, 0.5], ["B", "2c", "1/3", "2/3", 0]], "relaxed_in": "r²SCAN", "starting_structure": "a measured one from the Crystallography Open Database", "slab": {"atoms": 48, "thickness_A": 17.0, "surface_cell": {"a": 4.92, "b": 5.78, "gamma": 90.0}}}, "ground_state": {"method": "r²SCAN", "program": "dft", "energy_above_hull_meV_per_atom": 7, "magnetic_order": "antiferromagnetic"}, "notes_on_the_results": {"notes": ["Relaxing forms new B–B bonds of 1.79 Å, and doubles the face's cell.", "The cut breaks 28.1 Sc–Co (2.85 Å), 21.1 Sc–B (2.83 to 2.85 Å), 14.1 Co–B (2.03 Å) and 14.1 Co–Co (2.46 Å) bonds per nm², for the two new faces together."]}, "run_times": {"this_property": ["The learned potential PET-OMat, first guess at the structure, which DFT may not use (12 atoms): 9 s on 4 vCPUs (Intel Xeon).", "The learned potential PET-OMat, screening and relaxations of candidate slabs, 4 runs: from 64 s (at most 96 atoms, 1 face) to 3.8 min (at most 96 atoms, 10 faces) on 16 vCPUs, summing to 7.6 min.", "r²SCAN relaxation in a fixed cell, 2 runs (48 atoms, spin-polarised, cell with vacuum): 4.1 min (40 k-points, 5 steps) and 5.4 min (56 k-points, 6 steps) on 16 vCPUs (AMD EPYC).", "r²SCAN single point, 7 runs (spin-polarised): from 35 s (12 atoms, 1,771 k-points) to 5.5 min (48 atoms, 110 k-points, cell with vacuum) on 16 vCPUs (AMD EPYC), summing to 21 min.", "r²SCAN relaxation in a fixed cell, 2 runs (spin-polarised, cell with vacuum): 35 min (48 atoms, 40 k-points, 8 steps) and 88 min (72 atoms, 35 k-points, 7 steps) on 16 vCPUs (AMD EPYC).", "Together these used 43 vCPU-hours.", "These runs were for 4 cuts of its faces together."]}}